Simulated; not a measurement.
{"material": "amorphous Si₇₅Mg₂₅ oxide", "family": "silicate glasses and oxynitrides", "design": {"base": "Si", "second": "Mg", "second_percent": 25, "third": null, "third_percent": 0, "fourth": null, "fourth_percent": 0, "nitrogen": 0}, "nominal_atomic_percent": {"Mg": 9.09, "O": 63.64, "Si": 27.27}, "method": "One cell of this glass, which learned potentials quenched from the melt and DFT then relaxed. One cell's values scatter about the glass's. Springs kept the hot anions from pairing. So fast a quench leaves more disorder than a real glass has, and the composition may really crystallise or unmix. VASP then calculated the cells in r²SCAN+rVV10 at one k-point, without spin. A cell counts as relaxed if no force is over 0.15 eV/Å. A learned potential proposes how the ions follow a strain or a field, and directions in which it slides are pinned. That can leave one cell's modulus a fifth too high. The moduli are Voigt's averages, an upper bound. Neighbours are counted within 1.32 times the cation's usual distance to its three nearest anions, and their means are over the cations. The mean bond length averages each kind of bond's median. The formation energy is from the elements' crystals and molecules, whose runs had their own cutoff and k-meshes, with no correction. The electrons' responses are plain r²SCAN's. The spectrum is of independent electrons on a finer mesh, with the empty bands raised by HSE06's shift. Tauc's line is fitted where α is 30,000 to 200,000 per cm, and no gap is given where it ends well below the cells' lowest transitions. The index is at 633 nm, from ε∞ in a finite field, with that spectrum's dispersion.", "check_against_measurements": {"summary": "Against measurements on dense films and bulk glasses of oxides and oxynitrides, this method's mean error, and its root-mean-square error in a change, were: density 1% low and 5% (45 cases); Young's modulus 18% low and 21% (29 cases); index 1% high and 3% (34 cases); dielectric constant κ 3% low and 37% (76 cases); Tauc gap 13% low and 23% (31 cases, and 1 with no value). Over amorphous materials of all sorts, they were 1% high and 2% for 50 bond lengths, and 1% high and 13% for 53 coordination numbers. No formation energy or thermal conductivity was compared.", "properties": {"density": {"bar": "met", "least_change_taken_as_resolved": "12%"}, "Young's modulus": {"bar": "missed, with an error in a change of 21% (23% among films), against a bar of 11% and 64% for predicting no change", "least_change_taken_as_resolved": "26%"}, "refractive index": {"bar": "missed, with an error in a change of 4.1% among films, against a bar of 3.5% and 19% for predicting no change", "least_change_taken_as_resolved": "7%"}, "dielectric constant κ": {"bar": "missed, with an error in a change of 37% (45% among films), against a bar of 15% and 90% for predicting no change", "least_change_taken_as_resolved": "57%"}, "Tauc gap": {"bar": "missed, with an error in a change of 23%, against a bar of 9% and 39% for predicting no change", "least_change_taken_as_resolved": "26%"}, "mean bond length": {"bar": "missed, with an error in a change of 2.7% among films, against a bar of 2% and 22% for predicting no change", "least_change_taken_as_resolved": "4%"}, "mean coordination number": {"bar": "missed, with an error in a change of 13% (15% among films), against a bar of 10% and 69% for predicting no change", "least_change_taken_as_resolved": "17%"}}}, "atoms_in_the_cell": {"Mg": 9, "O": 63, "Si": 27}, "density_g_per_cm3": 2.411, "youngs_modulus_gpa": 81.393, "mean_coordination": 4.167, "mean_bond_length_angstrom": 1.732, "formation_energy_ev_per_atom": -2.952, "static_dielectric_constant": 5.206, "refractive_index": 1.509, "tauc_gap_ev": 6.604, "bulk_modulus_gpa": 50.732, "shear_modulus_gpa": 33.017, "electronic_dielectric_constant": 2.251, "hse06_gap_between_levels_at_gamma_ev": 6.005, "failures": [], "structure_from_the_learned_potential": {"cubic_cell_side_angstrom": 11.164, "positions_angstrom": {"Mg": [[7.419, 1.986, 2.722], [1.732, 7.04, 2.817], [10.249, 10.545, 9.26], [10.36, 2.166, 7.682], [9.479, 0.034, 3.226], [3.572, 9.691, 1.76], [0.407, 9.199, 1.181], [5.585, 0.13, 0.225], [10.991, 4.706, 5.694]], "O": [[2.309, 7.625, 10.102], [9.254, 1.645, 1.975], [0.511, 9.651, 10.258], [0.099, 1.365, 0.235], [9.02, 8.907, 10.517], [8.01, 5.916, 6.3], [4.483, 2.007, 10.715], [3.278, 8.179, 6.081], [2.804, 3.421, 9.233], [6.568, 8.634, 9.765], [4.425, 9.421, 11.06], [6.519, 0.586, 7.155], [1.613, 5.463, 7.976], [5.541, 6.539, 2.064], [0.89, 7.289, 1.067], [4.299, 4.111, 4.927], [3.863, 2.08, 3.342], [1.707, 3.815, 5.406], [8.403, 1.817, 8.498], [7.513, 0.075, 3.349], [8.321, 10.12, 8.406], [6.596, 3.358, 9.938], [2.708, 6.209, 4.443], [9.82, 9.894, 1.71], [5.108, 10.781, 2.153], [1.295, 5.169, 10.516], [6.411, 2.822, 4.039], [4.346, 10.377, 6.784], [0.294, 7.803, 8.489], [10.69, 0.24, 7.609], [1.366, 0.909, 5.95], [4.64, 1.618, 5.698], [9.854, 5.359, 4.393], [6.518, 0.35, 9.771], [7.241, 10.103, 1.012], [0.641, 6.883, 5.957], [4.108, 1.364, 8.216], [9.115, 2.9, 10.74], [6.54, 8.757, 3.149], [10.289, 5.661, 7.477], [3.254, 8.374, 3.263], [4.472, 8.287, 8.483], [0.35, 9.42, 6.031], [2.259, 9.497, 8.197], [0.192, 3.331, 8.8], [9.455, 7.844, 5.196], [8.383, 4.516, 8.615], [0.438, 8.211, 3.612], [10.699, 2.795, 5.865], [2.309, 2.105, 1.23], [5.079, 4.383, 0.634], [2.443, 4.191, 2.95], [10.258, 0.208, 4.89], [3.128, 6.169, 1.05], [5.041, 6.793, 10.621], [6.451, 2.021, 1.067], [9.151, 0.246, 10.819], [1.842, 10.635, 1.266], [8.447, 7.285, 8.508], [5.19, 7.125, 4.629], [7.575, 6.465, 3.758], [2.29, 0.892, 10.108], [1.15, 2.039, 3.597]], "Si": [[11.066, 8.157, 5.099], [8.747, 6.373, 4.865], [8.684, 5.86, 7.753], [8.031, 8.672, 9.22], [7.39, 0.405, 8.493], [1.413, 4.265, 9.135], [0.044, 11.018, 6.102], [0.502, 6.544, 7.536], [1.392, 8.715, 9.311], [2.451, 2.556, 2.743], [4.742, 5.95, 0.796], [4.904, 0.713, 6.972], [8.769, 10.039, 0.517], [4.932, 2.639, 4.478], [2.85, 4.59, 4.486], [6.561, 10.246, 2.557], [3.611, 9.091, 7.385], [8.115, 3.168, 9.482], [3.383, 1.94, 9.514], [3.655, 7.602, 4.627], [0.906, 2.272, 5.191], [5.689, 2.985, 0.074], [5.002, 8.324, 10.031], [1.625, 0.858, 0.437], [9.69, 1.642, 0.445], [1.859, 6.512, 0.045], [6.22, 7.202, 3.378]]}}, "structure_relaxed_by_dft": {"cubic_cell_side_angstrom": 11.099, "positions_angstrom": {"Mg": [[7.395, 2.008, 2.709], [1.741, 6.917, 2.783], [10.197, 10.534, 9.258], [10.26, 2.153, 7.602], [9.396, 0.071, 3.248], [3.537, 9.622, 1.757], [0.373, 9.086, 1.481], [5.528, 0.114, 0.222], [10.93, 4.675, 5.635]], "O": [[2.285, 7.589, 10.058], [9.236, 1.672, 2.0], [0.492, 9.624, 10.238], [0.092, 1.341, 0.189], [8.958, 8.841, 10.492], [7.999, 5.877, 6.208], [4.46, 1.964, 10.652], [3.216, 8.123, 6.055], [2.776, 3.376, 9.185], [6.531, 8.553, 9.715], [4.39, 9.354, 11.005], [6.501, 0.566, 7.084], [1.634, 5.433, 7.906], [5.493, 6.512, 2.056], [0.83, 7.206, 1.081], [4.286, 4.107, 4.913], [3.9, 2.121, 3.268], [1.694, 3.773, 5.379], [8.355, 1.797, 8.46], [7.444, 0.112, 3.361], [8.291, 10.057, 8.367], [6.546, 3.358, 9.879], [2.678, 6.164, 4.427], [9.718, 9.85, 1.77], [5.033, 10.755, 2.154], [1.252, 5.131, 10.44], [6.428, 2.898, 4.017], [4.32, 10.309, 6.704], [0.294, 7.774, 8.427], [10.636, 0.237, 7.583], [1.401, 0.914, 5.956], [4.643, 1.607, 5.618], [9.868, 5.379, 4.293], [6.456, 0.327, 9.702], [7.162, 10.036, 1.034], [0.655, 6.853, 5.881], [4.096, 1.36, 8.138], [9.064, 2.909, 10.688], [6.445, 8.738, 3.186], [10.253, 5.632, 7.398], [3.238, 8.298, 3.233], [4.44, 8.228, 8.423], [0.418, 9.366, 5.982], [2.244, 9.481, 8.173], [0.17, 3.311, 8.704], [9.422, 7.841, 5.123], [8.341, 4.485, 8.532], [0.467, 8.209, 3.527], [10.61, 2.773, 5.787], [2.294, 2.07, 1.192], [5.024, 4.332, 0.666], [2.409, 4.172, 2.927], [10.248, 0.217, 4.874], [3.074, 6.124, 1.063], [4.983, 6.719, 10.547], [6.44, 1.99, 1.056], [9.055, 0.255, 10.794], [1.803, 10.547, 1.308], [8.422, 7.243, 8.441], [5.157, 7.051, 4.635], [7.558, 6.461, 3.686], [2.292, 0.819, 10.037], [1.184, 1.982, 3.568]], "Si": [[11.036, 8.134, 5.032], [8.733, 6.361, 4.783], [8.649, 5.827, 7.677], [7.995, 8.612, 9.179], [7.348, 0.389, 8.44], [1.397, 4.234, 9.059], [0.09, 10.952, 6.095], [0.529, 6.524, 7.467], [1.364, 8.697, 9.284], [2.458, 2.535, 2.697], [4.689, 5.901, 0.803], [4.887, 0.705, 6.896], [8.694, 9.973, 0.55], [4.947, 2.66, 4.434], [2.832, 4.552, 4.468], [6.482, 10.218, 2.575], [3.571, 9.047, 7.342], [8.065, 3.159, 9.427], [3.362, 1.895, 9.449], [3.626, 7.548, 4.612], [0.899, 2.236, 5.151], [5.651, 2.953, 0.081], [4.961, 8.255, 9.971], [1.604, 0.802, 0.423], [9.632, 1.647, 0.458], [1.807, 6.469, 0.044], [6.17, 7.171, 3.371]]}}, "run_times": ["melt and quench on the learned potential PET-MAD-S 1.6 (with VASP's single points, to correct its pressure), 6 runs (99 atoms): 4,742 to 6,490 s each on 4 vCPUs (AMD EPYC, Intel Xeon).", "r²SCAN+rVV10 relaxation in VASP, 6 runs (99 atoms): 214 to 623 s each on 16 vCPUs (AMD EPYC, Intel Xeon).", "r²SCAN response to a field in VASP, 4 runs (99 atoms): 677 to 1,284 s each on 16 vCPUs (AMD EPYC, Intel Xeon).", "r²SCAN response to a field in VASP (again, by damped steps, as the Born charges had missed their sum rule), 3 runs (99 atoms): 911 to 2,618 s each on 16 vCPUs (AMD EPYC, Intel Xeon).", "r²SCAN+rVV10 force constants in VASP, 4 runs (99 atoms): 373 to 854 s each on 16 vCPUs (AMD EPYC, Intel Xeon).", "r²SCAN+rVV10 elastic constants in VASP, 6 runs (99 atoms): 732 to 1,720 s each on 16 vCPUs (AMD EPYC, Intel Xeon).", "HSE06 levels in VASP, 4 runs (99 atoms): 128 to 178 s each on 16 vCPUs (AMD EPYC).", "r²SCAN optical spectrum in VASP, 4 runs (99 atoms): 324 to 701 s each on 16 vCPUs (AMD EPYC, Intel Xeon)."]}